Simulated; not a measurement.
{"fragment": "CH3CH2CH2CH", "formula": "C4H8", "face": "W(110)", "about": "Part of a network of reactions for the thermal atomic layer deposition of W on itself. The slab was cut from the crystal at rev-vdW-DF2's lattice (a = 3.172 Å), and is 6.7 Å thick, with its lowest 50% of atoms held. In rev-vdW-DF2's tests of this slab with Cl, CO and an adatom, a finer k-mesh than the energies' moved an energy of adsorption by up to 0.04 eV (2.1%), a wider cell (where the site was the same) by 0.010 eV (0.5%), and more held layers by 0.02 eV (0.8%), where the percentages are of those energies' mean size.", "method": "Plane-wave PAW DFT. rev-vdW-DF2 made the structures and vibrations, from starts that learned potentials proposed, and r²SCAN+rVV10, optB88-vdW and RPBE are single points on those structures. optB88-vdW is close kin to rev-vdW-DF2, so their agreement shows little, and RPBE has no dispersion, so it binds large fragments too weakly. A star marks what is adsorbed. Each fragment is alone in its cell on a clean face, where a film that grows is crowded and rough. Energies are electronic, with no zero-point energy unless they say so. The slab is W64, with its lowest 32 atoms held, in a cell of 1.14 nm² by 25 Å, with a dipole correction. Its k-mesh is 3×3 for structures and 3×3 for energies, which are extrapolated from a Gaussian smearing of 0.2 eV. Each energy had a search for lower electronic states. rev-vdW-DF2's also tested for a magnet, and the other methods have spin only where it found one. Free molecules and solids were relaxed in rev-vdW-DF2 too, in cells and meshes of their own, and each method has one cutoff for them and the slab. Atoms count as bonded within 1.22 times the sum of their covalent radii plus 0.1 Å, and hollows of different stacking aren't told apart. Wavenumbers are with the slab held still, so by the reduced mass the stretch of a bond to one of its atoms is too low, by up to about half where that atom is much the lighter.", "search": "The learned potential PET-MAD relaxed 112 starts, which were made by docking it at random sites. It then tried 64 changes to the lowest. Another learned potential relaxed 144 more starts. DFT relaxed 5 of the proposed structures.", "known_errors": ["Against 9 binding energies of H, O and small molecules on Ru, Rh and Ir, derived from measurements, the mean absolute error was 0.33 eV (29% of the mean size) in rev-vdW-DF2, 0.49 (43%) in r²SCAN+rVV10, 0.33 (29%) in optB88-vdW and 0.29 (25%) in RPBE. In rev-vdW-DF2, all of them were too strong. RPBE's error is mostly that of NH₃ and two alkanes, which it binds too weakly or not at all. In rev-vdW-DF2, 7 differences between them of over 0.2 eV (0.61 on average) were 25% off, and 100% had the right sign. So rev-vdW-DF2 missed our pass mark (0.2 eV and 25%, with differences under 50% off and 85% right in sign). Trends between faces are barely tested. No measured case had a halogen, a precursor or a large ligand, or was on Mo or a compound.", "A random 75 early fragments were searched again, about three times as hard and from another seed. In rev-vdW-DF2 that found a state over 0.1 eV lower (3% of a mean formation energy) in 6 of them, by at most 0.8 eV. The larger ones among them had had about 50 to 65 starts on PET-MAD, where later ones have 112."], "formation_energy_eV": {"reaction": "4 CH4(g) → CH3CH2CH2CH* + 4 H2(g)", "rev-vdW-DF2": 1.59, "r²SCAN+rVV10": 1.67, "optB88-vdW": 1.7, "RPBE": 3.07, "range": "1.48 eV, 74% of their mean size (0.11 eV without RPBE)", "signs": "agree"}, "in_rev-vdW-DF2": {"bonded": "C to 3 W; H to 1 W (×2); C to 1 W", "bonds_to_the_slab_Å": {"C1–W(s)": [2.16, 2.24, 2.26], "H2–W(s)": [2.01], "C3–W(s)": [2.5], "H5–W(s)": [1.97]}, "own_bonds_Å": {"C1–H2": 1.17, "C1–C3": 1.51, "C3–H5": 1.2, "C3–C6": 1.53, "C6–C9": 1.52}, "bader_charge_e": -0.82, "bader_charges_e": {"C1": -0.77, "C3": -0.03, "C6": 0.06, "C9": 0.02}, "work_function_eV": {"clean": 5.02, "with_it": 4.34}, "d_band_centre_of_the_bonded_atoms_when_clean_eV": 0.0, "largest_move_of_a_slab_atom_Å": 0.08, "wavenumbers_cm-1": "59 73 146 189 230 243 298 416 417 534 656 659 791 868 999 1049 1050 1075 1182 1196 1255 1271 1295 1363 1387 1439 1442 1574 1960 2267 2674 2920 2940 2953 2987 3016", "poses_and_their_eV_above_it_on_the_structures_mesh": [["C to 3 W; H to 1 W (×2); C to 1 W", 0.0], ["C to 3 W; H to 1 W (×2); C to 1 W", 0.08], ["C to 3 W; H to 1 W (×2); C to 1 W", 0.15], ["C to 3 W; H to 1 W", 0.21]], "structure_Å": "C1 0.00 0.00 1.48; H2 -0.96 0.50 1.92; C3 1.12 0.31 2.45; H4 0.79 1.04 3.21; H5 2.02 0.93 1.96; C6 1.84 -0.87 3.08; H7 1.11 -1.44 3.69; H8 2.14 -1.60 2.29; C9 3.06 -0.48 3.89; H10 3.80 0.04 3.25; H11 3.56 -1.36 4.32; H12 2.79 0.20 4.71; W(s) 1.45 1.02 0.08; W(s) -0.35 -1.59 0.06; W(s) -1.33 1.06 0.02"}, "run_times": ["a search for a fragment's poses with the learned potential PET-MAD (76 atoms): 369 s on 16 vCPUs (AMD EPYC).", "relaxations with a learned potential, and not DFT (76 atoms): 24 s on one shared H100.", "rev-vdW-DF2 relaxation of a slab, 6 runs (64 to 76 atoms): 78 to 613 s each on 16 vCPUs (AMD EPYC, Intel Xeon).", "rev-vdW-DF2 single point on a slab, with a search for lower electronic states, 3 runs (64 to 76 atoms): 122 to 829 s each on 16 vCPUs (AMD EPYC, Intel Xeon).", "r²SCAN+rVV10 single point on a slab, with a search for lower electronic states, 2 runs (64 to 76 atoms): 151 to 190 s each on 16 vCPUs (AMD EPYC).", "optB88-vdW single point on a slab, with a search for lower electronic states, 2 runs (64 to 76 atoms): 45 to 47 s each on 16 vCPUs (AMD EPYC).", "RPBE single point on a slab, with a search for lower electronic states, 2 runs (64 to 76 atoms): 29 to 45 s each on 16 vCPUs (AMD EPYC).", "rev-vdW-DF2 force constants of an adsorbate by finite differences in the DFT code, 2 runs (76 atoms): 957 to 1,226 s each on 16 vCPUs (AMD EPYC)."]}